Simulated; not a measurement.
{"formula": "Mg2ZrIr3", "space_group": "Cmmm", "property": "Mössbauer parameters", "of": {"nucleus": "193Ir"}, "method": {"name": "r²SCAN", "program": "dft", "known_error": "These runs use's own PAW data, which differ from the ground state's."}, "notes": ["Spin–orbit coupling is left out, which can move the gradients at and beside Ir. In our tests it moved some heavy elements' by next to nothing, and Bi's in Bi₂Se₃ by over half.", "The line was fitted to shifts from −2.26 to +0.26 mm/s, so one outside that range may be further off."], "structure": {"cell": {"a": 4.49, "b": 13.444, "c": 6.261}, "sites": [["Mg", "2a", 0, 0, 0], ["Mg", "2d", 0, 0, 0.5], ["Mg", "4i", 0, 0.3321, 0], ["Zr", "4j", 0, 0.3383, 0.5], ["Ir", "4l", 0, 0.5, 0.2414], ["Ir", "8n", 0, 0.1669, 0.246]], "relaxed_in": "r²SCAN", "starting_structure": "a calculated one from the Alexandria database"}, "values": {"sites": {"Ir1": {"isomer_shift_mm_per_s": 0.21, "quadrupole_splitting_mm_per_s": 0.9, "Vzz_1e21_V_per_m2": 5.67, "asymmetry": 0.38, "Vzz_axis": "along b"}, "Ir2": {"isomer_shift_mm_per_s": 0.38, "quadrupole_splitting_mm_per_s": -0.75, "Vzz_1e21_V_per_m2": -4.56, "asymmetry": 0.63, "Vzz_axis": "at 28° to its shortest bond (to Mg)"}}, "mean_isomer_shift_mm_per_s": 0.32}, "ground_state": {"method": "r²SCAN", "program": "dft", "energy_above_hull_meV_per_atom": 0, "magnetic_order": "none"}, "notes_on_the_results": {"notes": ["The parameters are for atoms at rest. Velocities are for the γ ray of 73 keV. The splitting has the sign of eQVzz, for the ground level's tabulated quadrupole moment Q of +751 mb (Stone, IAEA, INDC(NDS)-0833, 2021). A site's number counts its element's sites in the structure's order.", "By Löwdin's projections in the DFT code, Ir1's d orbitals hold 8.38 electrons, and dxy + dx²−y² − (dxz + dyz)/2 − dz² is +0.10, with z along the axis of Vzz; Ir2's d orbitals hold 8.32 electrons, and dxy + dx²−y² − (dxz + dyz)/2 − dz² is −0.06, with z along the axis of Vzz. These counts move charge from anions to cations, so they compare only between sites with like neighbours, and to about 0.03 electron. A positive imbalance makes Vzz more positive, but uneven p orbitals, which aren't counted, often outweigh it.", "The isomer shift is against Ir metal, from the density at the nucleus by a straight line that is fitted to the measured shifts of 7 sites. So few sites make the known error itself unsure, and five of them are complex ions, which we calculated in salts of our own choice."]}, "run_times": {"this_property": ["r²SCAN single point with electric field gradients (12 atoms, 960 k-points): 52 s on 4 vCPUs (Intel Xeon).", "r²SCAN single point with electric field gradients on a coarser k-mesh as a check (12 atoms, 480 k-points): 32 s on 4 vCPUs (Intel Xeon).", "r²SCAN single point (12 atoms, 480 k-points): 19 s on 16 vCPUs (AMD EPYC).", "Together these used 11 vCPU-minutes."]}}